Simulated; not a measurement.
{"formula": "Cu4Au4Zn3", "space_group": "Immm", "property": "optical response and colour of a metal", "method": {"name": "r²SCAN", "program": "dft", "known_error": "In our tests on 21 metals, its reflectance near 633 nm missed the measured one by 4 percentage points in the median, but by 19 to 28 in copper, TiN and AuAl₂, and in an earlier test by 38 in VN."}, "notes": ["The spectrum is that of independent particles, without local fields or spin–orbit coupling. The free electrons' damping isn't calculated, but taken as 0.1 eV. The transitions between bands are smeared by 0.1 eV, and their lifetimes, which would smooth peaks and dips, are left out.", "A reflectance is a flat surface's at normal incidence, and the colour is that of its mirror reflection in daylight. They and ε are means over polarisations. The film is free-standing and has that mean ε, and the sunlight is AM1.5G. The sphere is far smaller than the wavelength, and a value for a range is a mean over photon energy.", "r²SCAN puts the filled d bands of Cu and Au too high, so any transitions from them begin too low, in a true metal by some tenths of an eV.", "The lowest plasmon is taken as the first energy at which ε₁ rises through zero with an ε₂ under 2, or under 5 if that zero is sharp."], "structure": {"cell": {"a": 2.941, "b": 3.362, "c": 31.73}, "sites": [["Cu", "4i", 0, 0, 0.096], ["Cu", "4i", 0, 0, 0.2685], ["Au", "4i", 0, 0, 0.1834], ["Au", "4i", 0, 0, 0.4517], ["Zn", "2a", 0, 0, 0], ["Zn", "4i", 0, 0, 0.3644]], "relaxed_in": "r²SCAN", "starting_structure": "a calculated one from the Alexandria database"}, "values": {"unscreened_plasma_energy_of_free_electrons_eV": 7.96, "least_unscreened_plasma_energy_over_polarisations_eV": 7.41, "polarisation_of_plasmon_and_onset": "along a", "lowest_plasmon_eV": null, "interband_onset_eV": null, "reflectance_percent": {"450 nm": 52, "550 nm": 76, "633 nm": 86, "650 nm": 87}, "permittivity_at_633_nm": {"ε1": -16, "ε2": 5.7}, "interband_ε2": {"0.5 eV": 81, "0.75 eV": 37, "1 eV": 16, "1.25 eV": 14, "1.5 eV": 6.7, "2 eV": 4.7, "3 eV": 7.1, "5 eV": 5.0}, "plasmonic_quality_−ε1/ε2_at_633_nm": 2.9, "colour_CIELAB": {"L*": 90, "a*": 1, "b*": 20, "C*": 20}, "sunlight_absorbed_by_an_opaque_piece_percent": 18, "daylight_through_a_10_nm_film_percent": 46, "width_of_hyperbolic_range_eV": 0.0, "absorption_of_a_small_sphere_in_water_um2_per_um3": {"400 to 700 nm": 27, "700 to 1350 nm": 1.2}, "mean_interband_ε2_from_800_to_2500_nm": 25}, "ground_state": {"method": "r²SCAN", "program": "dft", "energy_above_hull_meV_per_atom": 16, "magnetic_order": "none"}, "notes_on_the_results": {"notes": ["The free electrons' plasma energy is 7.96 eV (8.5 along a, 8.0 along b and 7.4 along c). The plasmon is given for light polarised along a, where the crystal conducts best. That polarisation's ε₁ first rises through zero at 8.46 eV, but with an ε₂ of 3.1 that is too damped to count as a plasmon. With such a loss a zero counts only if its width is under a fifth of its energy, and this one's width is more than that energy. That polarisation has no plasmon up to 22 eV.", "Up to 8 eV, the mean ε₂ of the transitions between bands has a local peak of 7.2 at 3.3 eV. For light polarised along a, the ε₂ of the transitions between bands is already over 1 at 0.3 eV, the lowest energy that is looked at, so no onset is given.", "The absorption of a small sphere of it in water has no strong, clear peak between 0.5 and 5 eV, but rises to 87 μm² per μm³ by 5 eV. The sphere's plasmon needs ε₁ near −3.5 and a small ε₂."]}, "run_times": {"this_property": ["r²SCAN single point with independent-particle optics (11 atoms, 400 k-points, 100-point k-mesh for the optics, 147 bands, k·p interpolation between the k-points): 2.5 min on 4 vCPUs (AMD EPYC)."]}}